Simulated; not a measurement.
{"formula": "Hf3CuZn3", "space_group": "Imm2", "property": "relaxed structure and formation energy", "method": {"name": "r²SCAN", "program": "dft", "known_error": "On alloys and other crystals with few anions or none in our tests, it missed measured formation enthalpies by 0.05 eV per atom and volumes by 1.5% on average. Its competing phases and elements may have used any of our builds. Put on one zero, their energies agreed within 0.13 meV per atom in nine of ten, but about one magnetic run in fifty ended in another state."}, "notes": ["A learned potential took the relaxation's first steps, and DFT finished it. No distortion of lower symmetry was looked for, except any that an order of spins or orbitals brings, so the crystal may be unstable against one.", "The values with spin–orbit coupling rest on a further run, with no atom moved and the spins started along c. All the others leave it out.", "The hull is built from a list of measured and predicted phases of these elements, in the same method. Most of those were relaxed by a learned potential and then loosely by DFT, which in a few left the potential's cell as it was.", "In our tests the cohesive energies of 22 transition metals missed by 0.4 eV per atom on average, and a compound carries its elements' errors in proportion.", "The states at the Fermi level are averaged over about 0.1 eV.", "A label such as Hf1 counts that element's sites, in the structure's order.", "The formation energy is relative to hcp Hf, fcc Cu and hcp Zn.", "Our list of phases has no other structure of this formula, so none was compared."], "caution": "Some of these results are doubtful; see the notes after them.", "structure": {"cell": {"a": 3.215, "b": 4.141, "c": 18.057}, "sites": [["Hf", "2a", 0, 0, 0], ["Hf", "2a", 0, 0, 0.3995], ["Hf", "2b", 0, 0.5, 0.1938], ["Cu", "2b", 0, 0.5, 0.6306], ["Zn", "2a", 0, 0, 0.5574], ["Zn", "2a", 0, 0, 0.8384], ["Zn", "2b", 0, 0.5, 0.7639]], "relaxed_in": "r²SCAN", "before_relaxation": {"source": "a calculated one from the Alexandria database", "space_group": "Imm2", "cell": {"a": 3.187, "b": 4.204, "c": 18.342}, "sites": [["Hf", "2a", 0, 0, 0], ["Hf", "2a", 0, 0, 0.4033], ["Hf", "2b", 0, 0.5, 0.196], ["Cu", "2b", 0, 0.5, 0.6326], ["Zn", "2a", 0, 0, 0.5596], ["Zn", "2a", 0, 0, 0.8405], ["Zn", "2b", 0, 0.5, 0.7662]]}}, "values": {"formation_energy_eV_per_atom": -0.196, "energy_above_hull_meV_per_atom": 55, "cohesive_energy_eV_per_atom": 4.11, "band_gap_eV": 0.0, "states_at_fermi_level_per_eV_per_atom": 0.78, "unenhanced_sommerfeld_coefficient_mJ_per_K2_per_mol_of_atoms": 1.83, "density_g_per_cm3": 10.99, "volume_Å3_per_atom": 17.17, "magnetic_order": "ferromagnetic", "kind_of_order_is_decided_in_this_method": false, "net_moment_μB_per_formula_unit": 0.45, "formation_energy_with_spin_orbit_eV_per_atom": -0.196, "band_gap_with_spin_orbit_eV": 0.0, "states_at_fermi_level_with_spin_orbit_per_eV_per_atom": 0.78, "dimensions_of_bonding": 3, "is_polar": true, "nearest_neighbours_Å": {"Cu–Zn": 2.41, "Zn–Zn": 2.47, "Hf–Zn": 2.82, "Hf–Cu": 2.85}, "neighbours": {"Hf1": "5 Zn (4 at 2.82 and 1 at 2.92 Å), 2 Cu at 2.85 Å and 6 Hf (4 at 3.19 and 2 at 3.21 Å)", "Hf2": "7 Zn (4 at 2.84, 1 at 2.85 and 2 at 2.93 Å) and 6 Hf (4 at 3.19 and 2 at 3.21 Å)", "Hf3": "4 Cu at 2.86 Å, 8 Zn (4 at 2.91, 2 at 2.94 and 2 at 3.06 Å) and 2 Hf at 3.21 Å", "Cu": "3 Zn (1 at 2.41 and 2 at 2.46 Å) and 6 Hf (2 at 2.85 and 4 at 2.86 Å)", "Zn1": "2 Cu at 2.46 Å (115° apart) and 7 Hf (4 at 2.82, 1 at 2.85 and 2 at 2.94 Å)", "Zn2": "2 Zn at 2.47 Å (114° apart) and 7 Hf (4 at 2.84, 1 at 2.92 and 2 at 3.06 Å)", "Zn3": "1 Cu at 2.41 Å, 2 Zn at 2.47 Å and 6 Hf (4 at 2.91 and 2 at 2.93 Å)"}, "shortest_distances_of_other_pairs_Å": {"Cu–Cu": 3.21}, "lowest_mixture_of_other_formulas": [{"formula": "Hf6Zn7", "space_group": "R-3m", "share_of_atoms": 0.464, "formation_energy_eV_per_atom": -0.256, "structure_is_from": "OQMD"}, {"formula": "HfCuZn", "space_group": "P-62m", "share_of_atoms": 0.429, "formation_energy_eV_per_atom": -0.256, "structure_is_from": "Alexandria"}, {"formula": "Hf2Zn", "space_group": "I4/mmm", "share_of_atoms": 0.107, "formation_energy_eV_per_atom": -0.202, "structure_is_from": "the Materials Project"}], "energy_above_that_mixture_meV_per_atom": 55}, "notes_on_the_results": {"notes": ["The magnetic order is undecided, since a rougher run with opposed spins, which are slight within the atomic spheres, ended near or below parallel spins and wasn't followed up. DFT often gives a metal weak moments that the real one lacks, so this one's may not be real."]}, "run_times": {"relaxation_and_ground_state": ["The learned potential PET-MAD, first guess at the structure, which DFT may not use (7 atoms): 12 s on 4 vCPUs (AMD EPYC).", "r²SCAN single point, 8 runs (7 atoms): from 16 s (80 k-points, spin-polarised) to 47 s (324 k-points, spin-polarised, light settings) on 4 vCPUs (AMD EPYC), summing to 4.3 min.", "r²SCAN single point, 5 runs (spin-polarised): from 23 s (14 atoms, 144 k-points, light settings) to 40 s (14 atoms, 196 k-points, light settings) on 16 vCPUs (AMD EPYC), summing to 2.5 min.", "r²SCAN relaxation, 2 runs (7 atoms, spin-polarised): 21 s (288 k-points, 5 steps) and 46 s (720 k-points, 4 steps) on 16 vCPUs (AMD EPYC).", "r²SCAN single point with band energies (7 atoms, 720 k-points, bands at 335 k-points, spin-polarised): 46 s on 16 vCPUs (AMD EPYC).", "r²SCAN single point with density of states (7 atoms, 200 k-points, 1,600-point k-mesh for the density of states, spin-polarised): 23 s on 16 vCPUs (AMD EPYC).", "r²SCAN+SOC single point with density of states (7 atoms, 200 k-points, 1,600-point k-mesh for the density of states): 73 s on 16 vCPUs (AMD EPYC).", "Together these used 1.9 vCPU-hours."]}}